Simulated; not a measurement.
{"formula": "LaY6Sc2", "space_group": "P-62m", "property": "magnetic moments under pressure", "method": {"name": "r²SCAN, from cells of slightly less and more volume with the shape and atoms relaxed, at 0 K", "program": "dft", "known_error": "In our tests of r²SCAN on three strongly magnetic metals, the net moment's fall with pressure was within 12% of the measured one in two of them, but three times too small in YFe₂, and in 29 crystals whose d ln m/d ln V was 1 or more, another meta-GGA found no magnetic order in half, and typically differed by a factor of two in the rest."}, "caution": "The crystal's structure or ground state is in some doubt; see the notes after the results.", "values": {"log_moment_slope_with_log_volume": 2.48, "hydrostatic_bulk_modulus_GPa": 39.2}, "structure": {"cell": {"a": 9.711, "c": 3.529}, "sites": [["La", "1a", 0, 0, 0], ["Y", "3f", 0.3655, 0, 0], ["Y", "3g", 0.6829, 0, 0.5], ["Sc", "2d", "1/3", "2/3", 0.5]], "relaxed_in": "r²SCAN", "starting_structure": "a calculated one from the Alexandria database"}, "ground_state": {"method": "r²SCAN", "program": "dft", "energy_above_hull_meV_per_atom": 82, "magnetic_order": "ferromagnetic"}, "notes_on_the_results": {"notes": ["With 2% less and more volume (steps of 0.02 in ln V), and the shape and atoms relaxed, in the same magnetic order, the pressure changes by +0.81 and −0.76 GPa, which is a bulk modulus of 39.2 GPa. Each 1% of volume changes a by 0.37% and c by 0.26%.", "The integral of the spin density's size, which is 0.52 μB per atom, changes by −4.81% when squeezed and by +5.09% when stretched, so d ln m/d ln V is 2.48. The net moment changes by −0.228 and +0.241 μB per formula unit.", "The remaining notes are on the crystal's structure and ground state.", "DFT often gives a metal weak moments that the real one lacks, so this one's may not be real."]}, "run_times": {"this_property": ["r²SCAN relaxation in a fixed cell, 7 runs (9 atoms, 350 k-points, spin-polarised): from 40 s (2 steps) to 80 s (3 steps) on 16 vCPUs, summing to 6.6 min."]}}